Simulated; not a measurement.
{"formula": "ScInF6", "space_group": "R-3", "property": "surface energy and band edges", "of": {"face": "(0 1 -1 2)", "termination": "half a plane of F, with 2 F at 1.55 Å and ScIn at 1.94 Å beneath it as cut"}, "method": {"name": "r²SCAN on a slab, with HSE06 for the band edges that are marked so", "program": "dft", "known_error": "In our tests on ten faces, ionisation energies were on average 0.4 eV off in HSE06 and 0.8 in r²SCAN, and up to 1.1 and 1.7 too low (MgO), and seven faces' affinities 0.3 and 0.4 eV off on average, and up to 0.9 and 1.2; the surface energy is untested."}, "notes": ["The band edges are the crystal's own, and leave out the face's states in the gap.", "The cut leaves half of one plane on each side, and a face that ends in a whole plane can have very different values.", "The cut breaks 6.4 In–F (2.07 Å) bonds per nm², for the two new faces together.", "The slab is bare and stoichiometric. A learned potential (PET-OMat) chose its cut and starting positions, from which r²SCAN relaxed it, with its middle held. A reconstruction may have been missed.", "The remaining notes are on the crystal's structure and ground state.", "The gap of a halide in r²SCAN is typically 25 to 35% too narrow, by our tests."], "caution": "Some of these results are doubtful; see the notes after them.", "values": {"surface_energy_J_per_m2": 0.72, "ionisation_energy_eV": 11.08, "electron_affinity_eV": 4.18, "ionisation_energy_hse06_eV": 12.31, "electron_affinity_hse06_eV": 3.94, "gap_at_face_eV": 5.29, "filled_surface_states_above_valence_top_eV": 1.09, "empty_surface_states_below_conduction_bottom_eV": 0.54, "tensile_surface_stress_averaged_over_directions_N_per_m": 0.3, "outer_atoms_move_out_from_slab_middle_A": {"F": -0.04}}, "structure": {"cell": {"a": 5.452, "c": 14.249}, "sites": [["Sc", "3a", 0, 0, 0], ["In", "3b", 0, 0, 0.5], ["F", "18f", 0.0052, 0.4027, 0.7487]], "relaxed_in": "r²SCAN", "starting_structure": "a calculated one, made by putting other elements into a structure from the Materials Project or the Crystallography Open Database and relaxing it with the learned potential PET-OMat", "slab": {"atoms": 40, "thickness_A": 19.7, "surface_cell": {"a": 5.45, "b": 5.7, "gamma": 90.0}}}, "ground_state": {"method": "r²SCAN", "program": "dft", "energy_above_hull_meV_per_atom": 1, "magnetic_order": "none"}, "notes_on_the_results": {"notes": ["The gap is wider than any in our tests, so the band edges may be off by more than in those."]}, "run_times": {"this_property": ["The learned potential PET-OMat, first guess at the structure, which DFT may not use (8 atoms): 10 s on 4 vCPUs (AMD EPYC).", "The learned potential PET-OMat, screening and relaxations of candidate slabs, 3 runs (at most 128 atoms): from 99 s (1 face) to 7.8 min (13 faces) on 16 vCPUs, summing to 12 min.", "r²SCAN relaxation in a fixed cell (24 atoms, 9 k-points, cell with vacuum, 6 steps): 46 s on 4 vCPUs (Intel Xeon 6975P-C).", "r²SCAN relaxation in a fixed cell, 4 runs (cell with vacuum): from 15 s (40 atoms, 9 k-points, 5 steps) to 29 s (48 atoms, 9 k-points, 7 steps) on 16 vCPUs (AMD EPYC), summing to 91 s.", "r²SCAN single point, 6 runs: from 7 s (8 atoms, 112 k-points) to 41 s (24 atoms, 16 k-points, cell with vacuum) on 4 vCPUs, summing to 1.8 min.", "r²SCAN single point, 4 runs (cell with vacuum): from 12 s (32 atoms, 12 k-points) to 18 s (48 atoms, 12 k-points) on 16 vCPUs (AMD EPYC), summing to 59 s.", "r²SCAN single point with band energies, 2 runs (cell with vacuum): 35 s (48 atoms, 12 k-points, bands at 29 k-points) and 39 s (40 atoms, 16 k-points, bands at 38 k-points) on 16 vCPUs (AMD EPYC).", "r²SCAN single point with band energies, 2 runs (8 atoms, bands at 1 k-point): 4 s (50 k-points) and 4 s (4×4×4 k-mesh) on 4 vCPUs (AMD EPYC).", "HSE06 single point with band energies (8 atoms, 50 k-points, bands at 1 k-point): 6 s on 16 vCPUs (AMD EPYC).", "HSE06 single point, 2 runs (cell with vacuum): 27 s (24 atoms, 9 k-points) and 39 s (32 atoms, 6 k-points) on 16 vCPUs (AMD EPYC).", "Together these used 4.7 vCPU-hours.", "These runs were for 3 cuts of its faces together."]}}